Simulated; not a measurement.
{"material": "amorphous Ge₂₃Te₆₀Se₁₇", "family": "selector and phase-change alloys", "design": {"base": "Te", "second": "Ge", "second_percent": 23, "third": "Se", "third_percent": 17, "fourth": null, "fourth_percent": 0}, "nominal_atomic_percent": {"Ge": 23.0, "Se": 17.0, "Te": 60.0}, "method": "One cell of this glass, which learned potentials quenched from the melt and DFT then relaxed. One cell's values scatter about the glass's. The melts were cooled under a load, which was chosen to bring six trial glasses near their measured densities. So fast a quench leaves more disorder than a real glass has, and the composition may really crystallise or unmix. VASP then calculated the cells in r²SCAN+rVV10 at one k-point, without spin. A cell counts as relaxed if no force is over 0.15 eV/Å. A learned potential proposes how the ions follow a strain or a field, and directions in which it slides are pinned. That can leave one cell's modulus a fifth too high. The moduli are Voigt's averages, an upper bound. Neighbours are counted within 0.4 Å of the sum of their covalent radii but not across four-membered rings, and their means are over the atoms. The mean bond length averages each kind of bond's median. The formation energy is from the elements' crystals and molecules, whose runs had their own cutoff and k-meshes, with no correction. The electrons' responses are plain r²SCAN's. The spectrum is of independent electrons on a finer mesh, with the empty bands raised by HSE06's shift. Tauc's line is fitted where α is 100,000 to 400,000 per cm. The index is at 1550 nm, from that spectrum alone. The index leaves out the defects' absorption, below the Tauc gap or under 0.25 eV in r²SCAN. A nearly gapless cell's index can be a fifth from the others'.", "check_against_measurements": {"summary": "Against measurements on chalcogenide films and glasses, this method's mean error, and its root-mean-square error in a change, were: density 3% low and 4% (32 cases, and 1 with no value); Young's modulus 14% low and 20% (32 cases); index 7% high and 11% (18 cases); dielectric constant κ 4% high and 24% (8 cases, and 2 with no value); Tauc gap 22% low and 29% (27 cases). Over amorphous materials of all sorts, they were 1% high and 2% for 50 bond lengths, and 1% high and 13% for 53 coordination numbers. Between like materials the Tauc gap did no better than predicting no change. There were too few cases to judge dielectric constant κ. No formation energy or thermal conductivity was compared.", "properties": {"density": {"bar": "met", "least_change_taken_as_resolved": "10%"}, "Young's modulus": {"bar": "missed, with an error in a change of 20%, against a bar of 13% and 44% for predicting no change", "least_change_taken_as_resolved": "22%"}, "refractive index": {"bar": "missed, with an error in a change of 11%, against a bar of 3.5% and 22% for predicting no change", "least_change_taken_as_resolved": "13%"}, "mean bond length": {"bar": "missed, with an error in a change of 2.7% among films, against a bar of 2% and 22% for predicting no change", "least_change_taken_as_resolved": "4%"}, "mean coordination number": {"bar": "missed, with an error in a change of 13% (15% among films), against a bar of 10% and 69% for predicting no change", "least_change_taken_as_resolved": "17%"}}, "failed": {"Tauc gap, between like materials": "an error in a change of 29%, against a bar of 9% and 24% for predicting no change"}}, "atoms_in_the_cell": {"Ge": 23, "Se": 17, "Te": 60}, "density_g_per_cm3": 5.07, "youngs_modulus_gpa": 18.167, "mean_coordination": 2.5, "mean_bond_length_angstrom": 2.625, "formation_energy_ev_per_atom": 0.001, "static_dielectric_constant": 21.576, "refractive_index": 3.92, "tauc_gap_ev": 0.722, "bulk_modulus_gpa": 13.69, "shear_modulus_gpa": 7.103, "electronic_dielectric_constant": 12.699, "hse06_gap_between_levels_at_gamma_ev": 0.98, "failures": [], "structure_from_the_learned_potential": {"cubic_cell_side_angstrom": 15.024, "positions_angstrom": {"Ge": [[14.843, 5.432, 10.005], [6.826, 12.543, 0.366], [12.678, 5.514, 12.424], [7.856, 4.251, 7.416], [5.608, 14.124, 3.536], [7.787, 9.917, 9.9], [11.252, 10.953, 9.814], [3.021, 0.654, 7.359], [7.918, 1.839, 9.191], [1.747, 9.518, 5.506], [13.557, 8.698, 7.379], [1.505, 12.818, 10.298], [1.786, 12.874, 14.096], [6.166, 6.592, 1.033], [3.817, 5.454, 12.962], [5.67, 3.146, 11.58], [2.865, 0.657, 12.335], [9.851, 13.976, 7.83], [4.094, 7.314, 4.118], [7.111, 10.108, 12.809], [1.396, 5.597, 13.441], [4.152, 10.716, 8.052], [2.182, 7.777, 7.205]], "Se": [[4.705, 5.586, 2.637], [3.078, 8.844, 9.108], [3.305, 11.28, 5.882], [2.124, 8.477, 3.408], [8.015, 2.786, 11.394], [9.97, 8.931, 9.965], [3.796, 13.613, 13.041], [7.96, 11.79, 11.352], [6.036, 2.798, 8.071], [0.048, 6.796, 7.583], [9.631, 2.701, 7.79], [12.415, 5.841, 10.119], [5.418, 11.003, 14.185], [4.612, 1.18, 10.796], [6.023, 11.999, 2.555], [6.244, 8.616, 11.159], [10.524, 11.693, 7.658]], "Te": [[0.602, 2.921, 4.929], [5.025, 3.43, 14.123], [12.493, 2.32, 14.796], [10.271, 14.242, 12.743], [4.623, 7.593, 14.187], [0.748, 11.309, 12.302], [9.475, 5.358, 2.894], [2.122, 3.145, 8.195], [11.321, 1.355, 11.067], [0.835, 0.249, 10.805], [14.278, 10.234, 5.373], [3.413, 1.806, 4.851], [14.148, 14.606, 2.922], [7.724, 4.461, 0.921], [0.084, 10.019, 1.032], [14.698, 3.777, 12.643], [2.166, 1.761, 14.608], [2.423, 11.511, 1.19], [10.517, 1.197, 1.282], [6.173, 0.039, 14.96], [13.351, 7.763, 13.61], [7.267, 5.018, 5.015], [14.441, 2.975, 8.573], [11.275, 7.585, 6.88], [12.96, 11.628, 0.412], [13.624, 9.77, 9.742], [3.047, 14.533, 3.342], [11.057, 6.724, 0.773], [12.32, 0.162, 5.009], [6.84, 10.484, 7.54], [10.54, 4.532, 13.586], [0.139, 12.394, 8.147], [4.113, 12.504, 9.923], [0.576, 14.733, 6.713], [9.295, 12.039, 14.995], [12.014, 0.185, 8.7], [7.304, 7.607, 6.444], [12.067, 12.405, 11.874], [0.119, 14.836, 14.744], [0.684, 7.697, 12.081], [1.596, 6.073, 0.954], [14.609, 2.565, 2.37], [7.147, 0.844, 2.367], [4.656, 5.292, 10.526], [7.536, 8.692, 1.775], [9.02, 14.131, 5.333], [6.273, 14.09, 6.034], [10.245, 10.27, 3.649], [6.034, 9.056, 4.196], [12.563, 6.302, 4.803], [8.145, 6.254, 8.956], [8.628, 6.416, 12.513], [10.935, 2.33, 3.778], [3.596, 5.867, 6.219], [14.099, 5.32, 1.628], [12.985, 3.698, 6.218], [9.074, 8.828, 14.024], [7.758, 14.303, 9.346], [12.017, 12.479, 2.878], [12.108, 8.498, 2.724]]}}, "structure_relaxed_by_dft": {"cubic_cell_side_angstrom": 15.175, "positions_angstrom": {"Ge": [[14.884, 5.481, 10.082], [6.817, 12.664, 0.475], [12.655, 5.634, 12.476], [8.015, 4.32, 7.614], [5.784, 14.239, 3.642], [7.777, 10.006, 10.057], [11.233, 10.99, 9.813], [2.861, 0.487, 8.043], [8.074, 1.926, 9.423], [1.787, 9.59, 5.511], [13.647, 8.733, 7.402], [1.52, 12.818, 10.358], [1.862, 13.11, 14.096], [6.152, 6.643, 1.001], [3.692, 5.543, 13.156], [5.712, 3.265, 11.712], [3.032, 0.674, 12.262], [9.953, 14.155, 8.007], [4.147, 7.357, 4.089], [7.203, 10.214, 13.043], [1.233, 5.664, 13.581], [4.162, 10.735, 8.138], [2.157, 7.844, 7.206]], "Se": [[4.695, 5.614, 2.604], [3.083, 8.843, 9.139], [3.352, 11.324, 5.96], [2.24, 8.632, 3.381], [8.068, 2.985, 11.598], [9.939, 8.97, 9.914], [3.919, 13.772, 13.047], [8.106, 11.839, 11.547], [6.21, 2.823, 8.203], [0.013, 6.87, 7.602], [9.827, 2.814, 8.087], [12.435, 5.9, 10.165], [5.471, 11.091, 14.393], [4.827, 1.251, 10.82], [6.099, 12.084, 2.715], [6.257, 8.744, 11.396], [10.415, 11.827, 7.709]], "Te": [[1.241, 2.795, 5.276], [4.978, 3.518, 14.235], [12.34, 2.114, 14.427], [10.583, 14.217, 12.936], [4.515, 7.686, 14.382], [0.762, 11.433, 12.448], [9.608, 5.528, 2.694], [1.95, 3.114, 8.243], [11.632, 1.252, 11.355], [1.105, 0.247, 10.552], [14.446, 10.282, 5.405], [3.885, 1.663, 5.386], [14.414, 0.129, 2.182], [7.831, 4.535, 0.874], [15.088, 10.729, 1.253], [14.693, 3.892, 12.659], [2.217, 1.826, 14.485], [2.346, 12.052, 1.245], [10.37, 1.226, 0.986], [5.959, 15.125, 0.091], [13.344, 7.953, 13.547], [7.482, 5.12, 5.214], [14.351, 2.945, 8.583], [11.404, 7.554, 6.825], [12.924, 12.489, 1.1], [13.624, 9.775, 9.779], [3.244, 14.783, 3.601], [11.585, 6.658, 0.814], [12.757, 0.409, 4.463], [6.81, 10.6, 7.693], [10.601, 4.595, 13.746], [0.159, 12.28, 8.233], [4.119, 12.525, 9.992], [0.606, 14.734, 6.894], [9.275, 12.201, 0.067], [12.148, 0.007, 8.887], [7.323, 7.641, 6.665], [12.174, 12.31, 11.911], [0.131, 15.106, 14.246], [0.536, 7.724, 12.088], [0.945, 6.212, 0.956], [0.756, 2.507, 2.416], [7.242, 0.802, 2.378], [4.583, 5.385, 10.714], [7.549, 8.72, 1.777], [9.136, 14.623, 5.527], [6.435, 14.36, 6.162], [10.394, 10.107, 3.556], [6.179, 8.976, 4.327], [12.717, 6.165, 4.865], [8.081, 6.271, 9.241], [8.82, 6.584, 12.695], [11.119, 2.502, 3.298], [3.625, 5.974, 6.227], [14.0, 4.618, 1.671], [13.282, 3.46, 6.094], [9.15, 8.917, 14.273], [7.925, 14.538, 9.612], [11.758, 12.677, 3.602], [12.474, 8.52, 2.837]]}}, "run_times": ["melt and quench on a learned NEP in LAMMPS, and an anneal on PET-MAD-S 1.6, 6 runs (100 atoms): 1,023 to 1,561 s each on 4 vCPUs (AMD EPYC).", "r²SCAN+rVV10 relaxation in VASP, 6 runs (100 atoms): 924 to 3,063 s each on 16 vCPUs (AMD EPYC, Intel Xeon).", "r²SCAN response to a field in VASP, 2 runs (100 atoms): 3,524 to 11,043 s each on 16 vCPUs (AMD EPYC).", "r²SCAN+rVV10 force constants in VASP, 2 runs (100 atoms): 782 to 824 s each on 16 vCPUs (AMD EPYC).", "r²SCAN+rVV10 elastic constants in VASP, 6 runs (100 atoms): 967 to 1,757 s each on 16 vCPUs (AMD EPYC, Intel Xeon).", "HSE06 levels in VASP, 4 runs (100 atoms): 238 to 324 s each on 16 vCPUs (AMD EPYC).", "r²SCAN optical spectrum in VASP, 4 runs (100 atoms): 603 to 1,152 s each on 16 vCPUs (AMD EPYC).", "r²SCAN response to a field in VASP, with no result, 2 runs: 134 to 8,214 s each on 16 vCPUs (AMD EPYC)."]}